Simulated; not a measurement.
{"formula": "Cs2Na2B10O17", "space_group": "C2/c", "property": "effective masses", "method": {"name": "r²SCAN without spin–orbit coupling or phonons, as the bare bands' conductivity masses, averaged over each edge's carriers at 300 K", "program": "The DFT code and BoltzTraP2 26.3.1", "known_error": "We have no test on bands as narrow as its holes', whose masses depend strongly on the functional, and whose real carriers often hop as small polarons, while in our tests the electrons' masses of 12 semiconductors were 8% off HSE06's."}, "notes": ["A carrier's mass is the harmonic mean over directions.", "The distance to the next band is the least at one k-point, among the states within 0.1 eV of the edge.", "Coordinates of k are in the reciprocal axes of the conventional cell.", "The remaining notes are on the crystal's structure and ground state.", "The gap in r²SCAN is typically 20 to 30% too narrow, by our tests."], "structure": {"cell": {"a": 21.751, "b": 6.574, "c": 11.062, "beta": 105.41}, "sites": [["Cs", "8f", 0.0616, 0.1929, 0.0977], ["Na", "8f", 0.2339, 0.0405, 0.184], ["B", "8f", 0.0558, 0.2994, 0.7381], ["B", "8f", 0.1463, 0.3204, 0.6434], ["B", "8f", 0.1566, 0.1365, 0.8523], ["B", "8f", 0.168, 0.2221, 0.4396], ["B", "8f", 0.1814, 0.4273, 0.007], ["O", "4e", 0, 0.6119, 0.25], ["O", "8f", 0.0791, 0.3621, 0.6422], ["O", "8f", 0.0853, 0.1565, 0.8226], ["O", "8f", 0.1462, 0.1761, 0.5404], ["O", "8f", 0.1733, 0.0818, 0.3533], ["O", "8f", 0.1747, 0.4825, 0.1216], ["O", "8f", 0.1818, 0.2262, 0.979], ["O", "8f", 0.1822, 0.2333, 0.7596], ["O", "8f", 0.185, 0.4222, 0.4201]], "relaxed_in": "r²SCAN", "starting_structure": "a measured one from the Crystallography Open Database"}, "values": {"electron_mass_mₑ": 0.64, "electron_masses_by_direction_mₑ": {"at 14° from the normal to the ab plane": 0.59, "along b": 0.65, "at 14° from a": 0.67}, "electron_density_of_states_mass_mₑ": 0.62, "effective_density_of_conduction_states_at_300_K_per_cm3": 1.2e+19, "conduction_bottom_at": "Γ", "distance_to_the_next_conduction_band_eV": 0.88, "hole_mass_mₑ": 5.5, "hole_masses_by_direction_mₑ": {"at 2° from c": 2.8, "along b": 8.1, "at 2° from the normal to the bc plane": 15}, "hole_density_of_states_mass_mₑ": 5.3, "effective_density_of_valence_states_at_300_K_per_cm3": 3e+20, "valence_top_at": "zone-boundary point k = (1, 0, 0)", "distance_to_the_next_valence_band_eV": 0.03}, "ground_state": {"method": "r²SCAN", "program": "dft", "energy_above_hull_meV_per_atom": 0, "magnetic_order": "none"}, "run_times": {"this_property": ["r²SCAN single point with band energies, 5 runs (62 atoms, 16 k-points): from 22 s (bands at 28 k-points) to 2.6 min (bands at 320 k-points) on 16 vCPUs (AMD EPYC), summing to 8.1 min.", "BoltzTraP2, band interpolation and Boltzmann transport (62 atoms, 7 bands, 437 irreducible k-points): 5 s on 4 vCPUs (AMD EPYC).", "Together these used 2.2 vCPU-hours."]}}